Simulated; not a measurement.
{"formula": "Mo2OF8", "space_group": "C2/m", "property": "phonon spectrum", "method": {"name": "harmonic phonons by finite displacements in r²SCAN+U+rVV10", "program": "Our DFT code for the forces and phonopy 4.13 for the interpolation, with our own scripts for the force constants and sums", "known_error": "In our tests of r²SCAN, 11 of 136 crystals with a measured structure had an imaginary mode, and in 7 crystals whose lowest mode was at 20i to 73i cm⁻¹, VASP's lay within 9 cm⁻¹ of it."}, "notes": ["The force constants are from frozen waves at 10 distinct wavevectors, on a superlattice that is at least 11 Å across.", "The LO–TO splitting is from Born charges and ε∞ found by perturbation theory in our DFT code with PBEsol+U, on the crystal as relaxed in PBEsol+U, with a U of 4.38 eV on Mo, so the longitudinal modes and the highest frequency are less sure than the rest.", "The optical frequencies at Γ are without the shift of the longitudinal modes.", "The zone's boundary is listed only where a wave doubles the cell.", "The dispersion's lines are in the reciprocal axes of the conventional cell, and run from Γ up to the wave that doubles the primitive cell. A point with * is interpolated, which is least sure for the lowest branches, and can make a real mode imaginary. At ζ = 0 the longitudinal modes have their shift for that direction.", "A negative frequency is an imaginary one.", "Wavevectors q are in the reciprocal axes of the conventional cell. After ≡ comes the shortest equivalent one.", "The remaining notes are on the crystal's structure and ground state.", "r²SCAN+U+rVV10 can choose the wrong magnetic order, or give one to a crystal that really has none.", "A U can give moments to a compound with one d electron that really has none, as it does the metal SrVO₃, and VO₂, whose ions really pair."], "caution": "Some of these results are doubtful; see the notes after them.", "structure": {"cell": {"a": 5.839, "b": 8.698, "c": 6.43, "beta": 88.72}, "sites": [["Mo", "4i", 0.1187, 0, 0.2627], ["O", "2a", 0, 0, 0], ["F", "4i", 0.191, 0, 0.5762], ["F", "4i", 0.4207, 0, 0.1902], ["F", "8j", 0.0885, 0.2108, 0.2928]], "relaxed_in": "r²SCAN+U+rVV10 (U = 2.7 eV on Mo)", "starting_structure": "a calculated one from the Alexandria database"}, "values": {"has_imaginary_modes": true, "most_imaginary_frequency_cm-1": -181, "most_imaginary_at": "q = (1/2, 1/2, 0)", "highest_frequency_cm-1": 760, "optical_frequencies_at_gamma_cm-1": [-161, -139, -67, 52, 102, 104, 128, 130, 155, 171, 176, 194, 200, 210, 234, 294, 298, 355, 367, 386, 404, 437, 462, 479, 519, 669, 669, 679, 715, 743], "highest_longitudinal_frequency_at_gamma_cm-1": 756, "frequencies_at_zone_boundary_cm-1": {"q = (1/2, 1/2, 0)": [-181, -120, -8, 38, 63, 73, 98, 115, 122, 133, 140, 154, 166, 168, 182, 195, 214, 244, 289, 297, 359, 367, 382, 405, 426, 454, 479, 566, 666, 682, 700, 747, 755], "q = (1/2, 1/2, 1/2)": [-179, -62, 32, 37, 41, 63, 84, 106, 126, 157, 165, 169, 174, 179, 183, 208, 232, 276, 305, 308, 317, 370, 404, 432, 447, 451, 494, 605, 667, 683, 698, 741, 743], "q = (1, 0, 0) ≡ (0, 1, 0)": [-176, -167, -105, -22, 48, 66, 73, 94, 126, 130, 136, 156, 164, 182, 199, 201, 210, 244, 279, 298, 357, 366, 384, 406, 413, 448, 482, 546, 683, 691, 712, 741, 747], "q = (0, 0, 1/2)": [-168, -120, 11, 31, 39, 52, 73, 94, 104, 145, 162, 172, 174, 181, 199, 208, 237, 281, 300, 312, 317, 367, 403, 420, 450, 512, 557, 590, 667, 670, 679, 716, 741], "q = (1, 0, 1/2) ≡ (0, 1, 1/2)": [-167, -125, -53, 50, 59, 70, 75, 99, 102, 153, 159, 160, 178, 192, 198, 199, 221, 272, 309, 315, 316, 364, 405, 422, 440, 452, 472, 591, 679, 700, 712, 727, 742]}, "dispersion_cm-1": {"(ζ, 0, 0)": {"ζ = 0": [-161, -109, -25, 0, 0, 0, 52, 102, 104, 128, 131, 164, 171, 176, 194, 200, 210, 264, 294, 299, 355, 367, 386, 404, 446, 465, 479, 582, 669, 669, 679, 743, 753], "ζ = 1/2": [-170, -131, 3, 42, 55, 73, 100, 117, 119, 134, 139, 154, 168, 169, 185, 195, 212, 248, 287, 298, 359, 367, 382, 405, 426, 458, 479, 572, 669, 678, 710, 738, 753], "ζ = 1": [-176, -167, -105, -22, 48, 66, 73, 94, 126, 130, 136, 156, 164, 182, 199, 201, 210, 244, 279, 298, 357, 366, 384, 406, 413, 448, 482, 546, 683, 691, 712, 741, 747]}, "(0, ζ, 0)": {"ζ = 0": [-160, -139, -67, 0, 0, 0, 52, 102, 104, 128, 131, 155, 171, 176, 194, 200, 210, 234, 294, 303, 355, 367, 386, 407, 437, 462, 479, 519, 669, 669, 715, 743, 756], "ζ = 1/2": [-156, -143, -110, -17, 32, 49, 64, 99, 111, 131, 132, 157, 167, 181, 196, 200, 211, 239, 286, 300, 356, 367, 385, 406, 431, 446, 481, 531, 675, 682, 715, 742, 759], "ζ = 1": [-176, -167, -105, -22, 48, 66, 73, 94, 126, 130, 136, 156, 164, 182, 199, 201, 210, 244, 279, 298, 357, 366, 384, 406, 413, 448, 482, 546, 683, 691, 712, 741, 747]}, "(0, 0, ζ)": {"ζ = 0": [-161, -137, 0, 0, 0, 52, 102, 104, 128, 131, 155, 163, 171, 176, 194, 200, 210, 271, 294, 299, 367, 386, 404, 433, 444, 479, 519, 632, 669, 669, 679, 715, 743], "ζ = 1/4*": [-165, -122, -14, 8, 51, 61, 81, 106, 112, 132, 162, 165, 174, 182, 185, 204, 225, 281, 281, 313, 350, 370, 403, 428, 451, 489, 545, 606, 668, 672, 679, 715, 743], "ζ = 1/2": [-168, -120, 11, 31, 39, 52, 73, 94, 104, 145, 162, 172, 174, 181, 199, 208, 237, 281, 300, 312, 317, 367, 403, 420, 450, 512, 557, 590, 667, 670, 679, 716, 741]}}, "density_of_states": {"bin_width_cm-1": 40, "percent_of_modes": [3, 8, 8, 6, 15, 5, 3, 6, 2, 4, 6, 6, 1, 1, 2, 0, 4, 5, 6], "percent_imaginary": 8.4}, "mean_frequency_cm-1": null, "zero_point_energy_meV_per_atom": null, "vibrational_entropy_J_per_K_mol_atoms": null, "isochoric_heat_capacity_J_per_K_mol_atoms": null}, "ground_state": {"method": "r²SCAN+U+rVV10", "program": "our DFT code", "energy_above_hull_meV_per_atom": 76, "magnetic_order": "ferromagnetic", "kind_of_order_is_decided_in_this_method": false}, "notes_on_the_results": {"notes": ["There are imaginary modes at 10 of the 10 wavevectors that were calculated. The lowest calculated mode is 181i cm⁻¹ at q = (1/2, 1/2, 0). It has 89% of its kinetic energy on F. F moves furthest. So the crystal would distort at 0 K, unless zero-point motion prevents it. Heat can make such a structure stable, which harmonic phonons can't show.", "The sums over the modes don't count as values, since they need every mode to be real. With every imaginary mode, which is 8.4% of all, taken as a real one of the same size, the sums over the zone give a mean frequency of 305 cm⁻¹, a zero-point energy of 56.8 meV per atom, and at 298 K an entropy of 26.2 and a heat capacity of 20.1 J/(K·mol of atoms). The lowest gap in the spectrum runs from 632 to 662 cm⁻¹.", "The forces are those of its calculated ferromagnetic order at 0 K.", "The remaining notes are on the crystal's structure and ground state.", "The magnetic order is undecided, since the lowest states are too close to rank with confidence.", "A U works against bonds between atoms of Mo or W, and favours moments in their place. In this crystal, atoms of Mo or W have moments, and their polyhedra share edges or faces. Not all such neighbours really bond. But if these do, their moments, their couplings and the gap may be false, and a form with shorter bonds may be more stable. An oxide may also seem much more stable than it is: of 36 with such moments, the U lowered the energy above the hull in 28, and by over 100 meV per atom in 11.", "The gap in r²SCAN+U+rVV10 may be too narrow, but a U on Mo or W can also open a gap in a crystal that is really a metal."]}, "run_times": {"this_property": ["Our DFT code, r²SCAN+U+rVV10 single point, 130 runs (spin-polarised): from 13 s (11 atoms, 192 k-points) to 4.6 min (44 atoms, 48 k-points) on 16 vCPUs, summing to 3.0 h.", "Our DFT code, PBEsol+U single point (11 atoms, 60 k-points, spin-polarised): 10 s on 4 vCPUs (AMD EPYC).", "Our DFT code, PBEsol+U single point (11 atoms, 240 k-points, spin-polarised): 11 s on 16 vCPUs (AMD EPYC).", "Our DFT code, PBEsol+U relaxation, 3 runs (11 atoms, spin-polarised): from 8 s (90 k-points, 2 steps) to 24 s (128 k-points, 12 steps) on 16 vCPUs (AMD EPYC), summing to 45 s.", "Our DFT code, PBEsol+U single point with band energies, 2 runs (11 atoms, 192 k-points, spin-polarised): 9 s (bands at 16 k-points) and 18 s (bands at 168 k-points) on 16 vCPUs (AMD EPYC).", "Our DFT code, PBEsol+U DFPT permittivity and Born charges with their ground state (11 atoms, 128 k-points, 512-point k-mesh for the field's response in a reduced basis, 1,024-point k-mesh for the sum of the electric susceptibility, spin-polarised): 3.6 min on 16 vCPUs (AMD EPYC).", "phonopy, phonon spectrum and thermal properties from given force constants (11 atoms): 3 s on 4 vCPUs (AMD EPYC).", "phonopy, phonon density of states from given force constants (11 atoms): 2 s on 4 vCPUs (AMD EPYC).", "phonopy, phonon dispersion from given force constants (11 atoms): 1 s on 4 vCPUs (AMD EPYC).", "Together these used 49 vCPU-hours."]}}